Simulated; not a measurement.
{"formula": "NaSr3RuO6", "space_group": "R-3c", "property": "electronic permittivity and Born charges", "method": {"name": "HSE06 perturbation theory, with the ions held, on the structure from r²SCAN, in its magnetic order", "program": "dft", "known_error": "In our tests of HSE06 on 15 magnetic insulators, beside four in which it gave no value or didn't finish, the electronic permittivity was typically 6% from the measured one, and no crystal's mean error was much over 10%, except in two compounds of Eu, whose values were 20 and 51% too high, but no tested crystal had a moment on a 4d or 5d metal."}, "notes": ["The indices and the reflectance, at normal incidence, hold well below the gap and above the vibrations, and the polarisability is by Clausius and Mossotti's relation. A single permittivity is a mean over directions, and the single index and the reflectance follow from the mean electronic permittivity. The principal indices are listed lowest first, and the birefringence is their spread.", "Tensors have x along a and y in the plane of a and b, and a Born tensor is that of the atom at its site's listed position, with a row for each direction of the field.", "The structure's stability wasn't tested in HSE06.", "The remaining notes are on the crystal's structure and ground state.", "r²SCAN can choose the wrong magnetic order, or give one to a crystal that really has none."], "caution": "The crystal's structure or ground state is in some doubt; see the notes after the results.", "structure": {"cell": {"a": 9.632, "c": 11.511}, "sites": [["Na", "6a", 0, 0, 0.25], ["Sr", "18e", 0.3581, 0, 0.25], ["Ru", "6b", 0, 0, 0], ["O", "36f", 0.0229, 0.1774, 0.4005]], "relaxed_in": "r²SCAN", "starting_structure": "a measured one from the Crystallography Open Database"}, "values": {"electronic_permittivity": 4.16, "refractive_index": 2.04, "principal_refractive_indices": [2.001, 2.057, 2.057], "birefringence": 0.056, "reflectance_below_the_gap": 0.117, "electronic_polarisability_Å3_per_formula_unit": 18.9, "electronic_permittivity_tensor": [[4.23, 0, 0], [0, 4.23, 0], [0, 0, 4.0]], "born_charges_e": [{"site": "Na", "mean": 0.96, "tensor": [[0.7, 0, 0], [0, 0.7, 0], [0, 0, 1.49]]}, {"site": "Sr", "mean": 2.61, "tensor": [[2.56, 0, 0], [0, 2.95, 0.59], [0, 0.51, 2.33]]}, {"site": "Ru", "mean": 5.42, "tensor": [[5.56, 0.12, 0], [-0.12, 5.56, 0], [0, 0, 5.14]]}, {"site": "O", "mean": -2.37, "tensor": [[-1.98, 0.62, -0.47], [0.47, -2.86, 0.99], [-0.47, 1.01, -2.27]]}]}, "ground_state": {"method": "r²SCAN", "program": "dft", "energy_above_hull_meV_per_atom": 0, "magnetic_order": "antiferromagnetic"}, "notes_on_the_results": {"notes": ["The remaining notes are on the crystal's structure and ground state.", "Without a U, the gap in r²SCAN of a compound with moments on an open d shell can be several times too narrow.", "The ground state leaves out spin–orbit coupling, which is strong on Ru, and can change or remove the moments, and with them the order and any gap."]}, "run_times": {"this_property": ["HSE06 single point (22 atoms, 3×3×3 k-mesh, spin-polarised): 38 s on 16 vCPUs (AMD EPYC).", "HSE06 DFPT permittivity and Born charges with their ground state (22 atoms, 3×3×3 k-mesh, further k-points of its own for the field's response, spin-polarised): 3.5 min on 32 vCPUs (AMD EPYC).", "Together these used 2.1 vCPU-hours."]}}